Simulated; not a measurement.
{"formula": "Tl3Sc2CrSe6", "space_group": "C2/m", "property": "Bader charges", "method": {"name": "r²SCAN+rVV10, with Bader's analysis of the density", "program": "our DFT code", "known_error": "In our tests on over 100 crystals, our DFT code's and VASP's mean charges of an element differed by 0.01 e in the median, and by about 0.3 e at most, in perchlorates, where our DFT code's match a calculation with all the electrons."}, "notes": ["A Bader charge is not an oxidation state: in a salt it's usually smaller, and in an alloy it also counts how the atoms share the space.", "Our own script averages the atoms' charges, and gives any maximum of the density on a bond between two like atoms of a non-metal or metalloid to those atoms.", "The values leave out spin–orbit coupling.", "The remaining notes are on the crystal's structure and ground state.", "r²SCAN+rVV10 can choose the wrong magnetic order, or give one to a crystal that really has none."], "caution": "The crystal's structure or ground state is in some doubt; see the notes after the results.", "values": {"mean_charges_e": {"Tl": 0.57, "Sc": 1.8, "Cr": 1.29, "Se": -1.1}, "mean_basin_volumes_Å3": {"Tl": 28.4, "Sc": 10.8, "Cr": 11.1, "Se": 29.9}}, "structure": {"cell": {"a": 6.704, "b": 11.615, "c": 7.963, "beta": 106.25}, "sites": [["Tl", "2a", 0, 0, 0], ["Tl", "4g", 0, 0.327, 0], ["Sc", "4h", 0, 0.1664, 0.5], ["Cr", "2d", 0, 0.5, 0.5], ["Se", "4i", 0.2455, 0, 0.6954], ["Se", "8j", 0.2227, 0.3404, 0.6894]], "relaxed_in": "r²SCAN+rVV10", "starting_structure": "a calculated one from the Alexandria database"}, "ground_state": {"method": "r²SCAN+rVV10", "program": "our DFT code", "energy_above_hull_meV_per_atom": 20, "magnetic_order": "antiferromagnetic"}, "notes_on_the_results": {"notes": ["The remaining notes are on the crystal's structure and ground state.", "The ground state's band edges weren't searched for again with spin–orbit coupling, so its gap with that may be too wide.", "Calculated moments can open a gap as narrow as this crystal's in one that is really a metal, as r²SCAN's do in TaSe₂, though a real gap may also be wider."]}, "run_times": {"this_property": ["Our DFT code, r²SCAN+rVV10 single point with Bader charges (24 atoms, 180 k-points, spin-polarised): 1.9 min on 16 vCPUs (Intel Xeon)."]}}